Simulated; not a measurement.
{"formula": "BaCaSn3", "space_group": "Cmce", "property": "optical response and colour of a metal", "method": {"name": "r²SCAN", "program": "dft", "known_error": "In our tests on 21 metals, its reflectance near 633 nm missed the measured one by 4 percentage points in the median, but by 19 to 28 in copper, TiN and AuAl₂, and in an earlier test by 38 in VN."}, "notes": ["The spectrum is that of independent particles, without local fields or spin–orbit coupling. The free electrons' damping isn't calculated, but taken as 0.1 eV. The transitions between bands are smeared by 0.1 eV, and their lifetimes, which would smooth peaks and dips, are left out.", "A reflectance is a flat surface's at normal incidence, and the colour is that of its mirror reflection in daylight. They and ε are means over polarisations. The film is free-standing and has that mean ε, and the sunlight is AM1.5G. The sphere is far smaller than the wavelength, and a value for a range is a mean over photon energy."], "caution": "Some of these results are doubtful; see the notes after them.", "structure": {"cell": {"a": 16.049, "b": 9.536, "c": 17.355}, "sites": [["Ba", "8d", 0.2181, 0, 0], ["Ba", "8f", 0, 0.1775, 0.4143], ["Ca", "16g", 0.1342, 0.0093, 0.2288], ["Sn", "8f", 0, 0.0675, 0.0857], ["Sn", "8f", 0, 0.2204, 0.7181], ["Sn", "16g", 0.1186, 0.1876, 0.5929], ["Sn", "16g", 0.2246, 0.236, 0.3353]], "relaxed_in": "r²SCAN", "starting_structure": "a measured one from the Crystallography Open Database"}, "values": {"unscreened_plasma_energy_of_free_electrons_eV": null, "polarisation_of_plasmon_and_onset": "none, as they are those of the mean ε", "lowest_plasmon_eV": null, "interband_onset_eV": null, "reflectance_percent": {"450 nm": 51, "550 nm": 53, "633 nm": 51, "650 nm": 51}, "permittivity_at_633_nm": {"ε1": 8.7, "ε2": 23}, "interband_ε2": {"0.5 eV": 13, "0.75 eV": 17, "1 eV": 19, "1.25 eV": 18, "1.5 eV": 22, "2 eV": 23, "3 eV": 15, "5 eV": 5.9}, "colour_CIELAB": {"L*": 77, "a*": -1, "b*": 1, "C*": 1}, "sunlight_absorbed_by_an_opaque_piece_percent": 49, "daylight_through_a_10_nm_film_percent": 20, "width_of_hyperbolic_range_eV": 0.0, "absorption_of_a_small_sphere_in_water_um2_per_um3": {"400 to 700 nm": 13, "700 to 1350 nm": 3.6}, "mean_interband_ε2_from_800_to_2500_nm": 18}, "ground_state": {"method": "r²SCAN", "program": "dft", "energy_above_hull_meV_per_atom": 12, "magnetic_order": "none"}, "notes_on_the_results": {"notes": ["In this method it is a semimetal, whose few free carriers depend on how the Fermi level is smeared. Their plasma energy comes out about 0.7 eV (0.4 along a, 0.9 along b and 0.6 along c), which is too rough to count as a value, and the plasmon gets none either.", "Up to 8 eV, the mean ε₂ of the transitions between bands has a local peak of 24 at 1.7 eV. It is already over 1 at 0.3 eV, the lowest energy that is looked at, so no onset is given.", "At 633 nm, depending on the polarisation, it reflects 56% along a, 47% along b and 51% along c, a contrast of 8 points by the unrounded values.", "The absorption of a small sphere of it in water has no strong, clear peak between 0.5 and 5 eV, but rises to 90 μm² per μm³ by 5 eV. The sphere's plasmon needs ε₁ near −3.5 and a small ε₂.", "From 2.30 eV to 3.27 eV, ε₁ is negative for one polarisation and positive for another. But to count as hyperbolic it has to be larger in size than ε₂ in both, and no such range is 0.05 eV wide. Within that stretch it comes nearest at 2.80 eV, where ε is −5.9 + 16i along a, 3.5 + 12i along b and −1.6 + 19i along c.", "The remaining notes are on the crystal's structure and ground state.", "The ground state's bands, in r²SCAN, touch or overlap only slightly, and that functional can close a real gap."]}, "run_times": {"this_property": ["r²SCAN single point with independent-particle optics (40 atoms, 48 k-points, 24-point k-mesh for the optics, 679 bands, k·p interpolation between the k-points): 4.2 min on 16 vCPUs (AMD EPYC)."]}}